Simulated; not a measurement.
{"material": "A free film of monoclinic (P2₁/c) HfO2 with (011) faces, 8 layers of cations thick, in a 2×1 cell, at its crystal's own lattice, bare", "series": ["A free film of monoclinic (P2₁/c) HfO2 with (011) faces, 8 layers of cations thick, at its crystal's own lattice, bare. What changes is the cell, in which a larger one allows more reconstructions.", "A free film of a compound in the phase monoclinic (P2₁/c) with (011) faces, 8 layers of cations thick, in a 2×1 cell, at its crystal's own lattice, bare. What changes is the compound."], "method": "Plane-wave PAW DFT in VASP 6.6.1, with static nuclei and a 600 eV cutoff, on a neutral periodic film of Hf32O64 with 14 Å of vacuum and a dipole correction. It was cut from the crystal's r²SCAN+rVV10 structure (indexed on a cell of 5.087, 5.183 and 5.249 Å at 90.0°, 99.3° and 90.0°), with a face of 10.174 × 7.377 Å at 83.4°. Energies are on a 1×2 k-mesh that is shifted off Γ. Levels are on a 1×2 one with Γ, which can miss a band's edge, and so are HSE06's energies, as differences from r²SCAN+rVV10's. One-shot HSE06 is HSE06's energy and levels on r²SCAN+rVV10's orbitals, without self-consistency. There is no vibrational energy, substrate or electrode. The learned potential PET-MAD, with an electrostatic term of ours, relaxed 1175 arrangements of a face on 3 cuts of the crystal, with the inside held, and then 47 whole films. With its steps, r²SCAN+rVV10 relaxed 1 structure. No larger cell was searched, and no other phase unless the film fell into it. Every atom was free, with no symmetry. The other functionals' values are single points on that structure and on its crystal's. By our own marks, a film keeps its phase if at most a twentieth of its middle layers' bonds break, as few are new, and as vectors they lie within 0.42 Å of the crystal's on average. A bond that moves by over 1.2 Å counts as broken.", "known_errors": ["r²SCAN+rVV10's bare surface energies, as means over Wulff shapes, against 17 measured on oxides, nearly all by calorimetry on powders: 28% off on average (our mark is 25%), and 7 are too large in size; the changes between them are 79% off (mark 50%), and 37 of 49 go the right way. This missed our marks. The measurements disagree too: monoclinic ZrO2 has 3.45 J/m² by its heat of solution (Radha et al., 2009), and 1.93 by that of adsorbing water (Drazin and Castro, 2015).", "r²SCAN+rVV10's shifts of the outer atoms, against 18 from diffraction on TiO2, Al2O3, MgO and ZnO: 64% off on average (our mark is 40%), and 12 are too large in size; 16 of 18 have the right sign. This missed our marks.", "The crystals' ionisation energies in HSE06, one-shot or self-consistent, against 9 from photoemission on oxides and GaN: 7% off on average (our mark is 10%), and 3 are too large in size; the changes between them are 71% off (mark 50%), and 24 of 27 go the right way. This missed our marks.", "A search with twice the effort, from another seed, found a lower form, by over 0.02 J/m², in 0 of 40 bare films that keep their phase. The largest gain was 0.00 J/m², or 0% of their mean surface energy.", "The records give the forms so found, but a film with no such start may have missed as much.", "In PBEsol, Quantum ESPRESSO's energies for each area differ from VASP's by 1.1% on average, in 82 of our bare films.", "On average over the 348 of our bare HfO2 films that had both, one-shot HSE06 differs from self-consistent HSE06 by 0.3% in the energy for each area, +0.05 eV (+0.6%) in the ionisation energy and +0.13 eV (+2.5%) in the gap.", "Another code, our DFT code, with its own PAW files, puts the polar, antipolar and tetragonal crystals' r²SCAN+rVV10 energies over the monoclinic's within 2.1 meV per cation of VASP's, and within 3.5%."], "thickness_at_the_crystal's_density_nm": 1.47, "r²SCAN+rVV10_phase": "Of the 156 bonds that its middle has as cut, it has broken 0, and it has made 0 new. As vectors they lie 0.06 Å from the crystal's. The coordination there is 6.8. So it keeps its phase.", "energies": {"about": "The film's energy over that of its crystal, for the area of its two faces, so it's their mean.", "surface_energy_J_per_m2": {"r²SCAN+rVV10": 1.983, "r²SCAN": 1.751, "PBEsol": 1.634, "LDA": 1.833, "one-shot HSE06": 1.614, "spread_as_percent_of_the_main_value": 19}, "the_compound's_usual_phase": "monoclinic (P2₁/c)", "the_film's_energy_over_that_phase's_crystal_meV_per_cation": {"r²SCAN+rVV10": 576.8, "r²SCAN": 509.2, "PBEsol": 475.2, "LDA": 533.0, "one-shot HSE06": 469.3}}, "r²SCAN+rVV10_stress": {"about": "The film's stress beyond its crystal's, as the mean of its two faces. It's positive where a face would shrink, and x is along the cell's first axis.", "surface_stress_N_per_m": {"xx": -1.66, "yy": 2.11, "xy": 0.31}}, "levels_eV": {"the_top's_vacuum_over_the_bottom's": {"r²SCAN+rVV10": 0.0, "r²SCAN": 0.0, "PBEsol": 0.0, "LDA": 0.0}, "about_the_edges": "Against the vacuum beside each face. The film's own edges are its last filled and first empty levels, wherever in the film they lie. The crystal's edges are those of the bulk, placed by the mean potential at the middle layers' cations, so they leave out surface states and confinement.", "the_film's_own_edges": {"r²SCAN+rVV10": {"top": {"ionisation_energy": 6.35, "electron_affinity": 1.85}, "bottom": {"ionisation_energy": 6.35, "electron_affinity": 1.85}, "gap": 4.5}, "one-shot HSE06": {"top": {"ionisation_energy": 7.1, "electron_affinity": 1.6}, "bottom": {"ionisation_energy": 7.1, "electron_affinity": 1.6}, "gap": 5.5}}, "the_crystal's_edges": {"r²SCAN+rVV10": {"top": {"ionisation_energy": 6.37, "electron_affinity": 1.81}, "bottom": {"ionisation_energy": 6.37, "electron_affinity": 1.81}, "gap": 4.56}, "one-shot HSE06": {"top": {"ionisation_energy": 7.1, "electron_affinity": 1.35}, "bottom": {"ionisation_energy": 7.1, "electron_affinity": 1.35}, "gap": 5.75}}, "a_triplet's_energy_over_this_state_in_r²SCAN+rVV10": "about 4.5. "}, "r²SCAN+rVV10_structure": {"about": "Coordinations are Hoppe's effective ones, with their weighted bond lengths. An anion's charge is Bader's, with its hydrogens'. A face's anions are those down to 1.2 Å under its outer layer of cations.", "space_group_within_0.05_A": "P-1", "its_cut_leaves_two_like_faces": true, "the_crystal": {"coordination": 6.8, "bond_A": 2.125, "bader_charge_e": 2.65, "anions": ["8 O on 3 cations at 2.08 Å, -1.30 e", "8 O on 4 cations at 2.19 Å, -1.35 e"]}, "layers_of_cations_from_the_top": {"coordination": [5.3, 6.4, 6.8, 6.8, 6.8, 6.8, 6.4, 5.3], "bond_A": [2.062, 2.12, 2.123, 2.127, 2.127, 2.123, 2.12, 2.062], "bader_charge_e": [2.58, 2.64, 2.65, 2.65, 2.65, 2.65, 2.64, 2.58]}, "spacings_between_them_A": [1.253, 2.273, 1.473, 2.178, 1.473, 2.274, 1.253], "their_changes_from_the_crystal's_percent": [-17.8, 6.2, -3.4, 1.8, -3.4, 6.2, -17.8], "each_face's_anions_and_any_foreign_ones_inside": {"top": ["2 O on 2 cations at 1.97 Å, -1.22 e", "8 O on 3 cations at 2.11 Å, -1.32 e"], "bottom": ["2 O on 2 cations at 1.97 Å, -1.22 e", "8 O on 3 cations at 2.11 Å, -1.32 e"]}, "cell_A": [[10.174, 0.0, 0.0], [0.849, 7.328, 0.0], [0.0, 0.0, 27.4]], "fractional_positions": {"O": "0.1247 0.4921 0.7438; 0.6247 0.4921 0.7438; 0.4128 0.1257 0.7385; 0.9128 0.1257 0.7385; 0.3711 0.6477 0.7329; 0.8711 0.6477 0.7329; 0.1185 0.8534 0.7066; 0.6185 0.8534 0.7066; 0.1985 0.1655 0.6973; 0.6985 0.1655 0.6973; 0.9548 0.3666 0.6677; 0.4548 0.3666 0.6677; 0.8988 0.8820 0.6621; 0.3988 0.8820 0.6621; 0.7179 0.5064 0.6571; 0.2179 0.5064 0.6571; 0.6553 0.9950 0.6104; 0.1553 0.9950 0.6104; 0.9729 0.6250 0.6044; 0.4729 0.6250 0.6044; 0.9200 0.1413 0.5992; 0.4200 0.1413 0.5992; 0.6702 0.3414 0.5682; 0.1702 0.3414 0.5682; 0.7461 0.6617 0.5649; 0.2461 0.6617 0.5649; 0.4946 0.8642 0.5341; 0.9946 0.8642 0.5341; 0.9426 0.3805 0.5297; 0.4426 0.3805 0.5297; 0.7582 0.0057 0.5237; 0.2582 0.0057 0.5237; 0.1988 0.4979 0.4764; 0.6988 0.4979 0.4764; 0.5144 0.1230 0.4703; 0.0144 0.1230 0.4703; 0.4624 0.6394 0.4659; 0.9624 0.6394 0.4659; 0.2110 0.8419 0.4351; 0.7110 0.8419 0.4351; 0.2867 0.1622 0.4319; 0.7867 0.1622 0.4319; 0.0370 0.3622 0.4009; 0.5370 0.3622 0.4008; 0.9841 0.8786 0.3957; 0.4841 0.8786 0.3957; 0.3016 0.5085 0.3896; 0.8016 0.5085 0.3896; 0.2392 0.9976 0.3429; 0.7392 0.9976 0.3429; 0.0583 0.6216 0.3379; 0.5583 0.6216 0.3379; 0.0023 0.1371 0.3323; 0.5023 0.1371 0.3323; 0.2587 0.3383 0.3026; 0.7587 0.3383 0.3026; 0.8384 0.6505 0.2935; 0.3385 0.6505 0.2935; 0.5859 0.8560 0.2671; 0.0860 0.8560 0.2671; 0.5441 0.3780 0.2616; 0.0441 0.3780 0.2616; 0.8323 0.0114 0.2562; 0.3323 0.0115 0.2562", "Hf": "0.8001 0.9190 0.7235; 0.3001 0.9190 0.7235; 0.7965 0.3855 0.7209; 0.2965 0.3855 0.7209; 0.0389 0.6180 0.6852; 0.5389 0.6180 0.6852; 0.5337 0.0922 0.6678; 0.0337 0.0922 0.6678; 0.3383 0.4209 0.5996; 0.8383 0.4209 0.5996; 0.3386 0.8761 0.5874; 0.8386 0.8761 0.5874; 0.0766 0.1264 0.5450; 0.5766 0.1264 0.5450; 0.0782 0.5850 0.5345; 0.5782 0.5850 0.5345; 0.8788 0.9186 0.4655; 0.3789 0.9186 0.4655; 0.8804 0.3771 0.4550; 0.3804 0.3771 0.4550; 0.6185 0.6274 0.4126; 0.1185 0.6274 0.4126; 0.1188 0.0827 0.4004; 0.6188 0.0827 0.4004; 0.4234 0.4114 0.3322; 0.9234 0.4114 0.3322; 0.9181 0.8857 0.3149; 0.4181 0.8857 0.3149; 0.1606 0.1182 0.2791; 0.6605 0.1182 0.2791; 0.1569 0.5848 0.2765; 0.6569 0.5848 0.2765"}}, "run_times": ["a crystal's r²SCAN+rVV10 relaxation in VASP, with steps from PET-MAD (12 atoms): 473 s on 16 vCPUs (AMD EPYC).", "a search of the faces with the learned potential PET-MAD, 7 runs (48 to 96 atoms): 98 to 1,189 s each on 16 vCPUs (AMD EPYC, Intel Xeon).", "a film's r²SCAN+rVV10 relaxation in VASP, with steps from PET-MAD (48 atoms): 456 s on 16 vCPUs (AMD EPYC).", "a film's r²SCAN+rVV10 relaxation in VASP, with steps from PET-MAD (96 atoms): 739 s on 32 vCPUs (AMD EPYC).", "relaxations with the learned potential PET-MAD, 5 runs (48 to 96 atoms): 20 to 44 s each on 8 vCPUs (AMD EPYC, Intel Xeon).", "a film's single points in VASP, in r²SCAN+rVV10, r²SCAN, PBEsol and the LDA, with Bader's charges by critic2 (96 atoms): 3,243 s on 32 vCPUs (AMD EPYC).", "a film's r²SCAN+rVV10 single point in VASP, as a triplet (96 atoms): 3,030 s on 32 vCPUs (AMD EPYC).", "a film's one-shot HSE06 single point in VASP, after one in r²SCAN+rVV10 (96 atoms): 1,526 s on 32 vCPUs (AMD EPYC).", "a crystal's single points in VASP, in r²SCAN+rVV10, r²SCAN, PBEsol and the LDA, with Bader's charges by critic2, 2 runs (12 to 24 atoms): 176 to 351 s each on 16 vCPUs (AMD EPYC, Intel Xeon).", "a crystal's one-shot HSE06 single point in VASP, after one in r²SCAN+rVV10 (24 atoms): 236 s on 16 vCPUs (AMD EPYC).", "a crystal's one-shot HSE06 single point in VASP, after one in r²SCAN+rVV10 (12 atoms): 135 s on 8 vCPUs (AMD EPYC)."]}